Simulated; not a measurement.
{"formula": "KBaNpO4", "space_group": "I4mm", "property": "magnetic ground state among collinear orders", "method": {"name": "r²SCAN", "program": "dft", "known_error": "On compounds of Ce, Yb and the actinides in our tests, it told rightly whether a magnet has a net moment or is an antiferromagnet in 29 of 41, and gave moments to 30 of 43 that have no magnetic order."}, "notes": ["The moments are spins alone, and a site's is that within a sphere whose radius is about 0.4 of its atom's shortest bond.", "A label such as O1 counts that element's sites, in the structure's order.", "The values with spin–orbit coupling rest on a further run, with no atom moved and the spins started along c. All the others leave it out. A small change in an actinide's spin doesn't show that the coupling matters little.", "A partly filled 5f shell has several states in r²SCAN, and a calculation can end in one that is up to 0.1 eV per atom above the lowest, with another gap and another ranking of the magnetic orders.", "The moments on neptunium are the spins alone, without the orbital moment, which opposes the spin and is usually as large or larger. The real moments on neptunium, and their order, may be quite different, or they may vanish.", "r²SCAN puts the filled 5f levels of neptunium too high and the empty ones too low, so the real gap may be much wider than r²SCAN's, as it was by 1.5 to 2 eV in our tests of three dioxides.", "With spin–orbit coupling a gap in r²SCAN is usually too narrow, so it needn't be nearer the real one than the gap without."], "caution": "Some of these results are doubtful; see the notes after them.", "values": {"magnetic_order": "ferromagnetic", "kind_of_order_is_decided_in_this_method": false, "net_moment_μB_per_formula_unit": 2.0, "magnetisation_T": 0.18, "site_moments_μB": {"Np": 1.72, "O1": -0.08, "O2": -0.08}, "with_spin_orbit": {"sizes_of_spin_moments_μB": {"Np": 1.62}, "net_spin_moment_μB_per_formula_unit": 1.91}, "without_it_on_the_same_k_points": {"sizes_of_spin_moments_μB": {"Np": 1.72}, "net_spin_moment_μB_per_formula_unit": 2.0}, "list_of_orders_from_another_structure_or_filling": [{"order": "spins opposed in half of the Np–Np pairs at 4.38 Å and half at 7.28 Å", "energy_meV_per_magnetic_atom": -133}, {"order": "spins opposed in all of the Np–Np pairs at 4.38 Å and half at 7.28 Å", "energy_meV_per_magnetic_atom": -9.5}, {"order": "spins opposed in none of the Np–Np pairs at 4.38 Å and all at 7.28 Å", "energy_meV_per_magnetic_atom": -0.1}, {"order": "parallel spins", "energy_meV_per_magnetic_atom": 0}]}, "structure": {"cell": {"a": 4.412, "c": 13.104}, "sites": [["K", "2a", 0, 0, 0], ["Ba", "2a", 0, 0, 0.2911], ["Np", "2a", 0, 0, 0.6425], ["O", "2a", 0, 0, 0.4897], ["O", "2a", 0, 0, 0.7974], ["O", "4b", 0, 0.5, 0.1539]], "relaxed_in": "r²SCAN", "starting_structure": "a calculated one from the Alexandria database"}, "ground_state": {"method": "r²SCAN", "program": "dft", "energy_above_hull_meV_per_atom": 0}, "notes_on_the_results": {"notes": ["By their coarse meshes of k-points, the list's energies can be several meV off.", "The magnetic order is undecided, since the lowest states are too close to rank with confidence. One of them has opposed spins and no net moment, and the values are for another. The pairs that O bridges at over 140° are Np–O–Np at 4.41 Å (172°).", "This is the lowest state found from five collinear starts. The list's distances and energies, per Np, are from rougher runs with fewer k-points, on the structure to which parallel spins first relaxed. With the two compared states relaxed and with the full k-points, the best other state lies 0.5 meV per Np higher. The gap depends on the order: in r²SCAN and on the same k-points, another state, with opposed spins and no net moment, has a gap that is 0.31 eV wider. The list leaves out the state without moments, which lies at +523. In the list, the states at −0.1 and 0 are metals.", "Parallel spins gain 145 meV per Np by a distortion that changes the crystal's symmetry, to which an opposed order led, and the comparison allows for that. Much of that gain may come from another filling of the f orbitals, and not from the atoms' moves.", "A distortion to a lower symmetry strains the crystal by up to 0.4% and shifts atoms by up to 0.05 Å, which is averaged out in the structure that is given.", "The list is from before parallel spins gained 145 meV per Np, so its differences hold much of that gain, and aren't couplings of the spins."]}}